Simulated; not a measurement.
{"formula": "Fe0.25Mo0.75", "space_group": "Im-3m", "property": "random alloy", "of": {"alloy": "Fe1-xMox", "x": 0.75}, "method": {"name": "r²SCAN on a special quasirandom cell of 60 atoms, at 0 K and without the entropy of mixing", "program": "The DFT code, and icet 4.0 for the arrangement", "known_error": "In our tests on eight alloys of two metals, the mixing energy missed the measured or fitted one by 17 meV per atom on average, and by 48 in Cu–Au; but only one of those (Fe–V) had Cr, Fe or Co, and in other tests the formation energies of several compounds of these metals were 100 to 200 meV per atom off."}, "notes": ["The cell's spins were started in the ferromagnetic order that was found for Fe. No other start was tried, so a lower state may exist, and a real alloy's spins may be disordered. The mixing energy is taken from each end member's own lowest state, which for Mo has no moments.", "In our tests on metals, r²SCAN made strong magnets' moments 14% too large on average, and gave moments to many that have no magnetic order, which can also shift a mixing energy.", "The distances are means over each shared site's 8 nearest atoms.", "r²SCAN puts the magnetic metals Cr, Fe and Co too low in energy beside many of their compounds, so one that has been made can seem unstable, most of all where that element is among its competing phases. In our tests, the formation energies of CoSb, Co₂P, Zr₂Co, HfCo₂, FeGe, FeSi and Cr₃Si lay about 0.1 to 0.2 eV per atom above measured ones, but those of Pt's alloys with Cr or Fe (CrPt₃, FePt, FePt₃ and Fe₃Pt) lay about as far below."], "structure": {"cell": {"a": 3.094}, "sites": [[{"Fe": 0.25, "Mo": 0.75}, "2a", 0, 0, 0]], "relaxed_in": "r²SCAN", "starting_structure": "one between the relaxed Fe and Mo, both begun in the structure of Fe, which is a measured one from the Crystallography Open Database"}, "values": {"mixing_energy_meV_per_atom": 116.7, "interaction_parameter_eV_per_shared_site": 0.623, "formation_energy_eV_per_atom": 0.118, "net_spin_moment_μB_per_atom": 0.66, "mean_sizes_of_spin_moments_in_atomic_spheres_μB": {"Fe": 2.82}, "density_g_per_cm3": 9.63, "volume_Å3_per_atom": 14.81, "volume_above_vegards_law_percent": 1.4, "mean_nearest_neighbour_distances_Å": {"Fe–Fe": 2.63, "Fe–Mo": 2.68, "Mo–Mo": 2.69}}, "ground_state": {"method": "r²SCAN", "program": "dft", "energy_above_hull_meV_per_atom": 117}, "notes_on_the_results": {"notes": ["The mixing energy takes the end members on their usual meshes, and would be 117.9 meV per atom with them on the cell's own k-points. In our tests on small cells of metals, the k-points left errors of up to 4 meV per atom in the mixing energy.", "The structure is the supercell's average, in Fe's symmetry, and the atoms lie up to 0.08 Å from its sites. A learned potential took the relaxation's first steps, and DFT finished it.", "The formation energy is relative to ferromagnetic bcc Fe and bcc Mo.", "Another structure of this formula, one built by analogy with a form of Mo₃Os, in space group Pm-3n, lies 31 meV per atom below the crystal. That structure has a formation energy of 0.087 eV per atom and 14.7 Å³ per atom, and is listed with 8 atoms in its primitive cell. On its own mesh of k-points, that structure's gap is zero in r²SCAN."]}, "run_times": {"this_property": ["r²SCAN single point, 17 runs: from 1 s (1 atom, 10×10×10 k-mesh, spin-polarised) to 57 s (1 atom, 7,500 k-points, spin-polarised) on 4 vCPUs, summing to 2.1 min.", "r²SCAN single point (60 atoms, 5×5×5 k-mesh, spin-polarised): 31 min on 32 vCPUs (AMD EPYC).", "r²SCAN relaxation, 5 runs (1 atom): from 4 s (13×13×13 k-mesh, 5 steps) to 24 s (16,384 k-points, spin-polarised, 4 steps) on 4 vCPUs (Intel Xeon), summing to 62 s.", "r²SCAN relaxation, 6 runs (spin-polarised): from 34 s (2 atoms, 3,872 k-points, 14 steps) to 2.1 h (60 atoms, 60 k-points, 6 steps) on 16 vCPUs, summing to 2.2 h.", "r²SCAN single point with band energies, 2 runs (1 atom): 2 s (14×14×14 k-mesh, bands at 413 k-points) and 9 s (16,384 k-points, bands at 514 k-points, spin-polarised) on 4 vCPUs (Intel Xeon).", "The learned potential PET-MAD, first guess at the structure, which DFT may not use (1 atom): 14 s on 4 vCPUs (Intel Xeon).", "The learned potential PET-OMat, relaxations of the shaken end members, with the choice of their supercell (60 atoms): 28 s on 4 vCPUs (Intel Xeon).", "icet and the learned potential PET-OMat, search for a special quasirandom structure, and its relaxation to start DFT from (60 atoms): 22 s on 4 vCPUs (Intel Xeon).", "Together these used 52 vCPU-hours.", "Its runs, timed or not, include those on its pure end members."]}}